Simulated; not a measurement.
{"formula": "Ti2Al", "space_group": "Cmcm", "property": "Bader charges", "method": {"name": "r²SCAN, with Bader's analysis of the density", "program": "our DFT code", "known_error": "In our tests on over 100 crystals, our DFT code's and VASP's mean charges of an element differed by 0.01 e in the median, and by about 0.3 e at most, in perchlorates, where our DFT code's match a calculation with all the electrons."}, "notes": ["Sites are numbered by element in the order of the structure's list, and are given only where an element's atoms differ by 0.05 e or more.", "A Bader charge is not an oxidation state: in a salt it's usually smaller, and in an alloy it also counts how the atoms share the space.", "Our own script averages the atoms' charges, and gives any maximum of the density on a bond between two like atoms of a non-metal or metalloid to those atoms.", "Electrons between the atoms, as in an electride, count as an atom's unless the density has a maximum there."], "caution": "The crystal's structure or ground state is in some doubt; see the notes after the results.", "values": {"mean_charges_e": {"Ti": 0.54, "Al": -1.08}, "charges_of_unlike_sites_e": {"Ti1": 0.64, "Ti2": 0.44}, "mean_basin_volumes_Å3": {"Ti": 14.4, "Al": 21.1}}, "structure": {"cell": {"a": 2.998, "b": 14.356, "c": 4.648}, "sites": [["Ti", "4c", 0, 0.0634, 0.25], ["Ti", "4c", 0, 0.7295, 0.25], ["Al", "4c", 0, 0.3916, 0.25]], "relaxed_in": "r²SCAN", "starting_structure": "a calculated one from the Open Quantum Materials Database"}, "ground_state": {"method": "r²SCAN", "program": "our DFT code", "energy_above_hull_meV_per_atom": 18, "magnetic_order": "antiferromagnetic"}, "notes_on_the_results": {"notes": ["The remaining notes are on the crystal's structure and ground state.", "Another structure of this formula, one built by analogy with a form of Ti₂Ga, in space group P6_3/mmc, lies 13 meV per atom below the crystal.", "DFT often gives a metal weak moments that the real one lacks, so this one's may not be real.", "In its magnetic order, a distortion strains the crystal by up to 0.3%, which is averaged out in the structure that is given."]}, "run_times": {"this_property": ["Our DFT code, r²SCAN single point with Bader charges (12 atoms, 480 k-points, spin-polarised): 61 s on 16 vCPUs (AMD EPYC)."]}}